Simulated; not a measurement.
{"formula": "NaCd4P3", "space_group": "R-3m", "property": "spin–orbit splittings at the band edges", "method": {"name": "r²SCAN with spin–orbit coupling", "program": "dft", "known_error": "In our tests on 11 semiconductors with no atom heavier than tellurium, r²SCAN's split-off energies were typically 5% under the measured ones (in Carrier and Wei, arXiv:cond-mat/0403409), while its gaps are usually too narrow, and its spin splittings have had only one test against measurement (Sakano et al., arXiv:1205.3005)."}, "notes": ["The bands, and so the gap, were made self-consistent with spin–orbit coupling, with no atom moved.", "The crystal has an inversion, which with time reversal keeps every level twofold, so no band's spins are split."], "caution": "The crystal's structure or ground state is in some doubt; see the notes after the results.", "values": {"r²SCAN_gap_without_the_coupling_eV": 0.39, "r²SCAN_gap_with_the_coupling_eV": 0.37, "valence_top_at": "Γ", "conduction_bottom_at": "Γ", "valence_spin_splitting_meV": 0, "valence_spin_splitting_coefficient_α_eV_Å": 0, "conduction_spin_splitting_meV": 0, "conduction_spin_splitting_coefficient_α_eV_Å": 0}, "measured": ["Measured on NaCd4P3 (R-3m): band gap 1.0 eV (nanostructure, diffuse reflectance)."], "structure": {"cell": {"a": 4.346, "c": 33.447}, "sites": [["Na", "3a", 0, 0, 0], ["Cd", "6c", 0, 0, 0.2005], ["Cd", "6c", 0, 0, 0.4018], ["P", "3b", 0, 0, 0.5], ["P", "6c", 0, 0, 0.278]], "relaxed_in": "r²SCAN", "starting_structure": "a calculated one from the Open Quantum Materials Database"}, "ground_state": {"method": "r²SCAN", "program": "dft", "energy_above_hull_meV_per_atom": 0, "magnetic_order": "none"}, "notes_on_the_results": {"notes": ["Without the coupling, neither edge is a threefold level that lies clear of the other bands, so no split-off energy is given.", "The remaining notes are on the crystal's structure and ground state.", "In r²SCAN, a gap as narrow as this crystal's is often half the real one, or less."]}, "run_times": {"this_property": ["r²SCAN+SOC single point with band energies (8 atoms, 100 k-points, with a search for the band edges over many further k-points): 9 s on 16 vCPUs (AMD EPYC)."]}}